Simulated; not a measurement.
{"formula": "MnFe2Se4", "space_group": "C2/m", "property": "electric field gradients and quadrupole couplings", "method": {"name": "r²SCAN", "program": "dft", "known_error": "In our tests on 74 crystals, none a known magnet or with a U, 83 quadrupole couplings lay typically 10% from the measured ones, but small ones can be far off, and in four salts with nearly degenerate d orbitals Fe's Mössbauer splittings were mostly 1.6 to 3 times too large."}, "notes": ["The gradients are for atoms at rest. Vzz is the tensor's principal value of largest size. A coupling is the size of eQVzz/h, for the isotope's tabulated quadrupole moment Q (Stone, IAEA, INDC(NDS)-0833, 2021). A site's number counts its element's sites in the structure's order.", "The gradients are those of the magnetic state, whose order, uneven filling of the orbitals or slight distortion can give a site a gradient or an asymmetry that the structure's symmetry forbids. Where it makes a site's atoms differ, the largest is given. An NQR line leaves out the hyperfine field of that order, which would split it.", "The remaining notes are on the crystal's structure and ground state.", "r²SCAN can give a metal moments that are too large, or that the real one lacks, and can choose the wrong order."], "caution": "Some of these results are doubtful; see the notes after them.", "structure": {"cell": {"a": 13.707, "b": 3.466, "c": 7.02, "beta": 116.25}, "sites": [["Mn", "2a", 0, 0, 0], ["Fe", "4i", 0.2302, 0, 0.157], ["Se", "4i", 0.127, 0, 0.7799], ["Se", "4i", 0.3703, 0, 0.7329]], "relaxed_in": "r²SCAN", "starting_structure": "a calculated one from the Alexandria database"}, "values": {"sites": {"Mn": {"Vzz_1e21_V_per_m2": 3.56, "asymmetry": 0.42, "Vzz_axis": "towards a neighbouring Se", "isotope": "55Mn", "quadrupole_coupling_size_MHz": 28.4, "highest_NQR_line_MHz": 8.26}, "Fe": {"Vzz_1e21_V_per_m2": -1.69, "asymmetry": 0.56}, "Se1": {"Vzz_1e21_V_per_m2": -3.91, "asymmetry": 0.37}, "Se2": {"Vzz_1e21_V_per_m2": 6.92, "asymmetry": 0.86}}}, "ground_state": {"method": "r²SCAN", "program": "dft", "energy_above_hull_meV_per_atom": 81, "magnetic_order": "antiferromagnetic"}, "notes_on_the_results": {"notes": ["By Löwdin's projections, Mn's d orbitals hold 5.43 electrons, and dxy + dx²−y² − (dxz + dyz)/2 − dz² is +0.05, with z along the axis of Vzz. These counts move charge from anions to cations, so they compare only between sites with like neighbours, and to about 0.03 electron. A positive imbalance makes Vzz more positive, but uneven p orbitals, which aren't counted, often outweigh it.", "At Fe, Se1 and Se2, a coarser mesh of k-points may change the gradient by up to a quarter, or by 0.04 × 10²¹ V/m² where it is small.", "Where the asymmetry is near 1, Vzz's sign and axis say little.", "The remaining notes are on the crystal's structure and ground state.", "The ground state's bands, in r²SCAN, touch or overlap only slightly, and that functional can close a real gap."]}, "run_times": {"this_property": ["r²SCAN single point with electric field gradients, 2 runs (14 atoms, spin-polarised): 54 s (300 k-points) and 2.2 min (616 k-points) on 16 vCPUs.", "r²SCAN single point (14 atoms, 300 k-points, spin-polarised): 73 s on 16 vCPUs (AMD EPYC).", "Together these used 69 vCPU-minutes."]}}